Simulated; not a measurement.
{"formula": "AgCuAl2Te4", "space_group": "I-42m", "property": "point defect", "of": {"defect": "Sr on Ag's site"}, "method": {"name": "HSE06 supercell at one k-point, with the atoms held where r²SCAN+rVV10 left them after a search in PBEsol, and corrected for its size", "program": "VASP 6.6.1, with our DFT code for the band gap and the permittivities, and pydefect 0.10.1 for the correction"}, "notes": ["Charges from +1 to −1 were calculated, in a supercell of 48 atoms whose images lie 11.4 Å apart. There, at one mean-value k-point, away from Γ, VASP relaxed twelve defect structures with PBEsol, and then, with r²SCAN+rVV10, the best at each charge that the defect held. A relaxation stops, often at its first step in the second functional, once it is predicted to gain under 4 meV more in the first or 8 meV in the second, and that gain is counted. One that runs out of steps may have up to 50 meV left. The size correction (after Kumagai and Oba) uses a static permittivity of 9.5 to 10.0 by axis.", "Only the nearest neighbours are listed, so longer bonds may be left out.", "A shallow level's depth isn't the hybrid's own, since the model takes its mass and permittivity from the study in r²SCAN.", "The remaining notes are on the crystal's structure and ground state.", "r²SCAN+rVV10 puts Cu's and Ag's filled d levels too high, so such a compound's gap is typically 0.6 to 1.1 eV too narrow, and can close.", "With spin–orbit coupling a gap in r²SCAN+rVV10 is usually too narrow, so it needn't be nearer the real one than the gap without."], "structure": {"cell": {"a": 6.072, "c": 12.382}, "sites": [["Ag", "2a", 0, 0, 0], ["Cu", "2b", 0, 0, 0.5], ["Al", "4d", 0, 0.5, 0.25], ["Te", "8i", 0.2368, 0.2368, 0.3747]], "relaxed_in": "r²SCAN+rVV10", "starting_structure": "a calculated one from the Alexandria database"}, "values": {"host_band_gap_eV": 1.49, "stable_charges": [1, 0], "transition_levels": [{"charges": "+1/0", "above_valence_band_eV": 1.47, "below_conduction_band_eV": 0.02, "kind": "shallow donor"}]}, "ground_state": {"method": "r²SCAN+rVV10", "program": "our DFT code", "energy_above_hull_meV_per_atom": 22, "magnetic_order": "none"}, "notes_on_the_results": {"notes": ["VASP then ran HSE06 on four of the defect's structures and on the perfect cell, with the atoms held. Those are the states that were stable in r²SCAN or might become so, and the hybrid hasn't tested any other charge. The valence-band top is the perfect cell's highest level, moved by r²SCAN's step from its k-point to the true top, and the gap of 1.5 eV is HSE06's by our DFT code. These values leave out spin–orbit coupling, which narrows the ground state's gap by 0.17 eV.", "As the Fermi level rises through the gap, the defect's charge goes from +1 to 0. (+1/0) is shallow: no deeper state of its electron was found, and a hydrogen-like model with a calculated band mass of 0.17 free-electron masses binds it by roughly 0.024 eV. No negative state was found to be stable in the gap (though the crossing (+1/−1) lies only 0.14 eV inside the conduction band).", "Counting from the valence-band top, the study from r²SCAN+rVV10's energies, in the same gap, has (+1/0) shallow, about 0.024 eV from the conduction-band bottom by a hydrogen-like model.", "At a charge of +1, it has 4 Te at 3.08 Å, where Ag had 4 Te at 2.74 Å.", "At a charge of −1 the extra electrons spread widely from each of the search's usual starting structures that settled in PBEsol, whose conduction band lies too low. So four distorted starting structures were relaxed again at a k-point where that band lies 0.32 eV higher. The lowest structure that kept those electrons localised was relaxed in r²SCAN+rVV10 at the usual k-point, and kept them there too."], "on_the_method": {"known_error": "Twenty donors' levels were 0.13 eV from measured ones on average, but the eight deeper than 0.1 eV were 0.3 off and the worst 1.2."}}, "run_times": {"this_property": ["Our DFT code, r²SCAN single point, 2 runs (8 atoms): 7 s (36 k-points) and 14 s (200 k-points) on 4 vCPUs (AMD EPYC).", "Our DFT code, r²SCAN single point with band energies, 2 runs (8 atoms, 36 k-points): 10 s (bands at 14 k-points) and 15 s (bands at 49 k-points) on 4 vCPUs (AMD EPYC).", "Our DFT code, HSE06 single point with band energies (8 atoms, 75 k-points, bands at 3 k-points): 83 s on 16 vCPUs (AMD EPYC).", "Our DFT code, r²SCAN single point with band energies (8 atoms, 75 k-points, bands at 4 k-points): 8 s on 4 vCPUs (AMD EPYC).", "Our DFT code, r²SCAN DFPT Γ-point phonons, permittivity and Born charges with their ground state (8 atoms, 5×5×5 k-mesh, 9×9×9 k-mesh for the density and further k-points of its own for the field's response): 2.0 min on 16 vCPUs (AMD EPYC).", "pydefect, finite-size charge corrections, 15 runs: 2 to 4 s each on 4 vCPUs (AMD EPYC), summing to 37 s.", "Its runs, timed or not, include those on the perfect crystal, and the semilocal search for the defect's structures."]}}